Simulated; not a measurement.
{"formula": "CsNiPu2Se4", "space_group": "Cmcm", "property": "orbital make-up of the electronic states", "method": {"name": "r²SCAN+rVV10, with Löwdin's projections of the states", "program": "our DFT code", "known_error": "In our tests on 61 crystals, our DFT code and VASP agreed within 0.05 eV on a centre and 1 point on a share nine times in ten, but another choice of orbitals often changes a share by 10 to 60% of itself, and typically moves a centre by 0.1 eV, or by 0.3 for an early metal's d and 0.7 for a metal's p."}, "notes": ["Our DFT code projects the states on free atoms' orbitals, made orthogonal by Löwdin's method, and our own script averages over energy, so counts and shares are approximate.", "A shell's centre is the mean energy of the middle 80% of its filled states, over all its element's atoms, and its marks are the means around their 10% and 90% points. Its count includes its share of the bonds, so a formally empty shell has one too.", "Energies are from the Fermi level, and states are counted down to −12 eV, or −17 for Cs 5p, Pu 6d and Se 4p. A shell may have gaps between its marks, so its centre is a mean and needn't be a level. Weight in a distant band can pull a mark far out, and the centre too.", "In reality the 5f states of Pu are much changed by spin–orbit coupling and by correlation, which are left out, so their figures are only a rough guide.", "Densities of states are of both spins, and are converged to about 5%, except beside narrow peaks and in dips. Those at the Fermi level are averaged over about 0.1 eV, so beside a steep edge they take in its tail.", "The empty d shell of Cs isn't projected on, though those of Ca, Sr and Ba are. So the other atoms' figures take in part of that weight, and can read up to about a fifth higher than they would beside one of those three.", "The rest of the states lies in shells that aren't named, such as most elements' outer s, or in no orbital, as between the atoms. Most metals' empty p shells aren't projected on, so their neighbours' counts and shares take in part of that weight.", "The d shell of Pu is wide enough to take in part of the neighbours' states, so its weight in the filled states and at the Fermi level can be too high.", "These states are calculated without spin–orbit coupling, which would split Cs 5p and Se 4p.", "The remaining notes are on the crystal's structure and ground state.", "A partly filled 5f shell has several states in r²SCAN, and a calculation can end in one that is up to 0.1 eV per atom above the lowest, with another gap and another ranking of the magnetic orders. In our tests, r²SCAN's volumes for metals with moments on plutonium ran from 6% too small to 10% too large.", "The ground state's moments on plutonium are the spins alone, without the orbital moments that spin–orbit coupling brings. The real moments on plutonium, and their order, may be quite different, and in many such metals they vanish.", "DFT can miss strong correlation in the 5f bands of plutonium, so the real states at the Fermi level may be quite different.", "Without a U, r²SCAN+rVV10 can turn an insulating sulfide or selenide with moments into a metal, as r²SCAN did GaV₄S₈ in our tests, though most such metals had no gap in HSE06 either.", "r²SCAN+rVV10 can give a metal moments that are too large, or that the real one lacks, and can choose the wrong order."], "caution": "The crystal's structure or ground state is in some doubt; see the notes after the results.", "values": {"filled_shells": {"Cs 5p": {"electrons_per_atom": 6.0, "centre_eV": -8.89, "lower_mark_eV": -9.2, "upper_mark_eV": -8.2}, "Ni 3d": {"electrons_per_atom": 8.7, "centre_eV": -1.87, "lower_mark_eV": -3.9, "upper_mark_eV": -0.6}, "Pu 6d": {"electrons_per_atom": 2.1, "centre_eV": null, "lower_mark_eV": null, "upper_mark_eV": -1.5}, "Pu 5f": {"electrons_per_atom": 5.4, "centre_eV": -0.99, "lower_mark_eV": -2.1, "upper_mark_eV": -0.5}, "Se 4p": {"electrons_per_atom": 4.6, "centre_eV": -3.3, "lower_mark_eV": -4.8, "upper_mark_eV": -1.7}}, "states_at_the_fermi_level_per_eV_per_atom": 0.33, "mean_states_per_eV_per_atom_in_ranges_from_the_fermi_level": {"−1.5 to 0 eV": 1.27, "−0.3 to 0 eV": 0.27, "0 to 0.3 eV": 0.42, "0 to 1.5 eV": 0.45}, "shares_at_the_fermi_level_percent": {"Ni 3d": 49, "Pu 5f": 33, "Se 4p": 8, "Pu 6d": 6, "the rest": 4}, "states_at_the_fermi_level_per_eV_per_atom_of_its_element": {"Ni 3d": 1.31, "Pu 6d": 0.081, "Pu 5f": 0.44, "Se 4p": 0.055}}, "structure": {"cell": {"a": 4.195, "b": 14.751, "c": 14.361}, "sites": [["Cs", "4c", 0, 0.104, 0.25], ["Ni", "4c", 0, 0.8345, 0.25], ["Pu", "8f", 0, 0.3663, 0.0581], ["Se", "4a", 0, 0, 0], ["Se", "4c", 0, 0.4159, 0.25], ["Se", "8f", 0, 0.257, 0.6116]], "relaxed_in": "r²SCAN+rVV10", "starting_structure": "a calculated one from the Alexandria database"}, "ground_state": {"method": "r²SCAN+rVV10", "program": "our DFT code", "energy_above_hull_meV_per_atom": 30, "magnetic_order": "ferrimagnetic", "kind_of_order_is_decided_in_this_method": false}, "notes_on_the_results": {"notes": ["Part of Pu 6d lies far down, among the s bands, which pull its lower mark down to −13.3 eV, and can pull its centre too, which comes out at −4.81 eV, so neither is given as a value.", "Within 1.5 eV of the Fermi level the density of states, per eV and atom and averaged over about 0.1 eV, is highest (1.86) at −1.40 eV. It stays above half of that from −1.68 to −0.38 eV, which reaches beyond those 1.5 eV. Within 1.5 eV of the Fermi level it is lowest (0.12) at +1.20 eV.", "The remaining notes are on the crystal's structure and ground state.", "The magnetic order is undecided, since the lowest states are too close to rank with confidence."]}, "run_times": {"this_property": ["Our DFT code, r²SCAN+rVV10 single point with density of states (16 atoms, 243 k-points, 1,280-point k-mesh for the density of states, spin-polarised): 7.3 min on 16 vCPUs (Intel Xeon)."]}}